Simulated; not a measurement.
{"formula": "Cr5SnSe8", "space_group": "Cm", "property": "plasma frequency and Fermi velocity", "method": {"name": "r²SCAN", "program": "The DFT code and BoltzTraP2 26.3.1", "known_error": "In our tests on 28 metals, its plasma frequencies missed the measured ones by 13% in the median and were mostly too high, most of all in the magnets Fe and FeSn, at 1.7 and 2.6 times the measured."}, "notes": ["BoltzTraP2 interpolated the bands from 514 irreducible k-points. The sums over the Fermi surface are at 300 K, without spin–orbit coupling. The plasma frequency is Drude's, unscreened. All electrons are taken to have one mean free path λ, which isn't calculated. Correlations that make electrons heavier are left out.", "These are the figures of the magnetic order that is given, and can change much with that order.", "The remaining notes are on the crystal's structure and ground state.", "Without a U, r²SCAN can turn an insulating sulfide or selenide with moments into a metal, as r²SCAN did GaV₄S₈ in our tests, though most such metals had no gap in HSE06 either.", "r²SCAN can give a metal moments that are too large, or that the real one lacks, and can choose the wrong order.", "r²SCAN's large moments on Cr made several metals' volumes over 5% too large in our tests."], "values": {"plasma_frequency_eV": 0.97, "rms_fermi_velocity_1e5_m_per_s": 1.78, "resistivity_times_mean_free_path_1e-16_ohm_m2": 104, "lowest_plasma_frequency_eV": 0.41, "highest_plasma_frequency_eV": 1.49, "resistivity_times_mean_free_path_along_best_axis_1e-16_ohm_m2": 46.9, "resistivity_times_mean_free_path_along_worst_axis_1e-16_ohm_m2": 445, "spin_polarisation_of_current_percent": 100}, "structure": {"cell": {"a": 19.236, "b": 3.659, "c": 9.041, "beta": 104.85}, "sites": [["Cr", "2a", 0, 0, 0], ["Cr", "2a", 0.0482, 0, 0.3552], ["Cr", "2a", 0.34, 0, 0.0272], ["Cr", "2a", 0.639, 0, 0.6993], ["Cr", "2a", 0.6864, 0, 0.0591], ["Sn", "2a", 0.8901, 0, 0.4828], ["Se", "2a", 0.1068, 0, 0.8807], ["Se", "2a", 0.1685, 0, 0.5385], ["Se", "2a", 0.2598, 0, 0.2117], ["Se", "2a", 0.425, 0, 0.8504], ["Se", "2a", 0.5102, 0, 0.5246], ["Se", "2a", 0.5802, 0, 0.1856], ["Se", "2a", 0.7656, 0, 0.8765], ["Se", "2a", 0.9148, 0, 0.1857]], "relaxed_in": "r²SCAN", "starting_structure": "a calculated one from the Alexandria database"}, "ground_state": {"method": "r²SCAN", "program": "dft", "energy_above_hull_meV_per_atom": 45, "magnetic_order": "ferromagnetic"}, "notes_on_the_results": {"notes": ["The plasma frequency is 1.49 eV along b, 0.67 at 18° from the normal to the ab plane and 0.41 at 18° from a, with a root mean square of 0.97.", "The resistivity times λ is 46.9 × 10⁻¹⁶ Ω m² along b, 191 at 9° from the normal to the ab plane and 445 at 9° from a, with a harmonic mean of 104.", "The mean plasma frequency is 0.97 eV for the majority spin and 0.00 eV for the minority spin, which add in squares. In these sums the two spins have 0.25 and 0.00 states per eV and atom. With one relaxation time, the current's spin polarisation is 100%, in favour of the majority spin."]}, "run_times": {"this_property": ["r²SCAN single point with band energies, 6 runs (14 atoms, 392 k-points, spin-polarised): from 2.0 min (bands at 74 k-points) to 3.4 min (bands at 320 k-points) on 16 vCPUs (AMD EPYC), summing to 15 min.", "BoltzTraP2, band interpolation and Boltzmann transport, 3 runs (14 atoms, 6 bands): from 3 s (74 irreducible k-points) to 4 s (514 irreducible k-points) on 4 vCPUs (AMD EPYC), summing to 10 s.", "Together these used 3.9 vCPU-hours."]}}